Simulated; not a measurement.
{"formula": "MoFe2Pt8", "space_group": "C2/m", "property": "magnetocrystalline anisotropy and orbital moments", "method": {"name": "r²SCAN with spin–orbit coupling, in the projected form, by second variation, summed by tetrahedra", "program": "dft", "known_error": "On 20 ferromagnetic metals in our tests, given their measured structures and orders, it had the measured easy direction for 16 and the anisotropy constant within a factor of two for 10, but another order can reverse its sign. r²SCAN has no unique form for spins that can tilt. On 60 random magnets with small cells, in the DFT code but with smearing, older PAW data and coarser k-meshes, the spin–orbit part in its multicollinear form, which we trust less, differed from the projected form's by a median of 21%, and had the other sign for 6. In the projected form, second variation came within 10% of self-consistent runs for 56 of the 58 of those that had both."}, "notes": ["The anisotropy field is 2K/M, the magnetic hardness is √(K/μ₀M²), and the bound on the energy product is for a coercivity as large as that field.", "With so heavy an element, second variation can be a third off a self-consistent result.", "The anisotropy is for 0 K, and includes the dipolar energy. We haven't tested the orbital moments against measurements.", "An element's sites are numbered as they come in the structure.", "The remaining notes are on the crystal's structure and ground state.", "r²SCAN puts the magnetic metals Cr, Fe and Co too low in energy beside many of their compounds, so one that has been made can seem unstable, most of all where that element is among its competing phases.", "r²SCAN can give a metal moments that are too large, or that the real one lacks, and can choose the wrong order."], "values": {"anisotropy_constant_MJ_per_m3": 1.27, "anisotropy_energy_meV_per_magnetic_atom": 0.65, "easy_axis": "b", "hard_axis": "[0.37 0 1]", "direction_is_clear_of_the_k_point_error": true, "anisotropy_field_T": 5.4, "magnetic_hardness_parameter": 2.15, "bound_on_the_energy_product_kJ_per_m3": 69, "spin_magnetisation_T": 0.59, "orbital_moments_μB": {"spins along b": {"Mo": -0.048, "Fe": 0.072, "Pt1": 0.063, "Pt2": 0.037, "Pt3": 0.033, "Pt4": 0.024}, "spins along [−0.64 0 1]": {"Mo": -0.048, "Fe": 0.063, "Pt1": 0.054, "Pt2": 0.042, "Pt3": 0.028, "Pt4": 0.011}}}, "structure": {"cell": {"a": 13.999, "b": 3.918, "c": 6.231, "beta": 106.98}, "sites": [["Mo", "2a", 0, 0, 0], ["Fe", "4i", 0.2792, 0, 0.3569], ["Pt", "4i", 0.1023, 0, 0.4502], ["Pt", "4i", 0.1814, 0, 0.9155], ["Pt", "4i", 0.3613, 0, 0.8135], ["Pt", "4i", 0.4561, 0, 0.2714]], "relaxed_in": "r²SCAN", "starting_structure": "a calculated one from the Alexandria database"}, "ground_state": {"method": "r²SCAN", "program": "dft", "energy_above_hull_meV_per_atom": 51, "magnetic_order": "ferromagnetic"}, "notes_on_the_results": {"notes": ["Spin–orbit coupling is added to the collinear state by second variation. In r²SCAN the spin moments within atomic spheres are Mo −0.07, Fe 3.46, Pt1 0.29, Pt2 0.21, Pt3 0.18, Pt4 0.13 μB.", "The easiest direction is b. Spins along [−0.64 0 1] cost 0.65 meV per magnetic atom more, and along [0.37 0 1], the hardest, 1.69. The barrier between the first two is K = 1.27 MJ/m³, to within about 0.28 from the k-points and how they are summed.", "In meV per magnetic atom, the energy along [−0.64 0 1] less that along b is made of +0.91 from spin–orbit coupling in second variation with smearing, −0.28 from removing the smearing and +0.02 from the dipolar fields between the atoms (without a sample's shape). Half the change in each element's spin–orbit energy is Mo −0.12, Fe +0.23, Pt +0.84. That splits what two elements cause together equally between them, and would add up to the first part if second order were exact.", "Orbital moments are means over a site's atoms, projected on orthogonalised (Löwdin) atomic orbitals, in second variation, and positive where parallel to the atom's spin.", "The dipolar part is summed over the spin density of the run without spin–orbit coupling. It leaves out each atom's field on itself, taking an atom to be all the points that lie nearest to it.", "In its projected form, r²SCAN sees the spin density only along the direction that is being tested, so a tilt of the spins away from that direction has no exchange field.", "The finest k-mesh has 7,290 points. The directions' energies are summed on it by tetrahedra, which have no smearing but converge more slowly with the k-mesh. The density, the spin and orbital moments and the elements' shares have a Gaussian smearing of 0.1 eV. The PAW data and the cutoff, of 627 eV, are the defaults of the DFT code."]}, "run_times": {"this_property": ["r²SCAN single point (11 atoms, 270 k-points, spin-polarised): 39 s on 8 vCPUs (Intel Xeon).", "NumPy and SciPy, dipolar sum over the spin density: 4 s on 8 vCPUs (Intel Xeon).", "r²SCAN single point with force-theorem magnetic anisotropy, continued from the converged state, 2 runs (11 atoms, 270 k-points, spin-polarised): 7.2 min (2,160-point k-mesh for the non-self-consistent bands) and 19 min (7,290-point k-mesh for the non-self-consistent bands) on 8 vCPUs (Intel Xeon).", "Together these used 3.6 vCPU-hours."]}}